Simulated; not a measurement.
{"material": "amorphous Si₉₀N₁₀ at 2.335 g/cm³", "family": "covalent amorphous films", "design": {"base": "Si", "second": "N", "second_percent": 10, "third": null, "third_percent": 0, "fourth": null, "fourth_percent": 0, "packing": 97}, "nominal_atomic_percent": {"N": 10.0, "Si": 90.0}, "method": "One cell of this glass, which learned potentials quenched from the melt and DFT then relaxed. One cell's values scatter about the glass's. Springs hindered gas molecules from forming while it was hot, and where there is Si they also hinder any O from bonding to C or H. The density is an input. So fast a quench leaves far more dangling bonds than a real film has, and the composition may really crystallise or unmix. VASP then calculated the cells in r²SCAN+rVV10 at one k-point, without spin. A cell counts as relaxed if no force is over 0.15 eV/Å. A learned potential proposes how the ions follow a strain or a field, and directions in which it slides are pinned. That can leave one cell's modulus a fifth too high. The moduli are Voigt's averages, an upper bound. Neighbours are counted within 0.4 Å of the sum of their covalent radii but not across four-membered rings, and their means are over the atoms other than hydrogen. The mean bond length averages each kind of bond's median, and leaves out bonds to hydrogen. The formation energy is from the elements' crystals and molecules, whose runs had their own cutoff and k-meshes, with no correction. The electrons' responses are plain r²SCAN's. The spectrum is of independent electrons on a finer mesh, with the empty bands raised by HSE06's shift. The index is at 633 nm, from ε∞ in a finite field, with that spectrum's dispersion. A defect's absorption can pull a cell's index below √ε∞.", "check_against_measurements": {"summary": "Against measurements on deposited films, at their measured densities, this method's mean error, and its root-mean-square error in a change, were: Young's modulus 15% high and 31% (9 cases, and 4 with no value); index 31% high and 76% (10 cases, and 7 with no value); dielectric constant κ 4% low and 23% (13 cases, and 1 with no value). Over amorphous materials of all sorts, they were 1% high and 2% for 50 bond lengths, and 1% high and 13% for 53 coordination numbers. The index did no better than predicting no change. No formation energy or thermal conductivity was compared.", "properties": {"Young's modulus": {"bar": "missed, with an error in a change of 31%, against a bar of 22% and 143% for predicting no change", "least_change_taken_as_resolved": "37%"}, "dielectric constant κ": {"bar": "missed, with an error in a change of 23%, against a bar of 15% and 40% for predicting no change", "least_change_taken_as_resolved": "27%"}, "mean bond length": {"bar": "missed, with an error in a change of 2.7% among films, against a bar of 2% and 22% for predicting no change", "least_change_taken_as_resolved": "4%"}, "mean coordination number": {"bar": "missed, with an error in a change of 13% (15% among films), against a bar of 10% and 69% for predicting no change", "least_change_taken_as_resolved": "17%"}}, "failed": {"refractive index": "an error in a change of 76%, against a bar of 3.5% and 18% for predicting no change"}}, "atoms_in_the_cell": {"N": 10, "Si": 90}, "density_g_per_cm3": 2.335, "youngs_modulus_gpa": 119.564, "mean_coordination": 3.9, "mean_bond_length_angstrom": 2.28, "formation_energy_ev_per_atom": 0.113, "pressure_gpa": -1.322, "bulk_modulus_gpa": 75.854, "shear_modulus_gpa": 48.316, "failures": [], "structure_from_the_learned_potential": {"cubic_cell_side_angstrom": 12.379, "positions_angstrom": {"N": [[11.903, 8.996, 9.782], [8.035, 0.362, 3.506], [3.628, 3.519, 1.507], [3.395, 0.602, 0.547], [0.708, 6.656, 8.555], [5.276, 8.865, 7.845], [8.949, 6.241, 3.048], [8.527, 9.772, 11.462], [9.343, 7.761, 1.137], [6.005, 0.303, 1.632]], "Si": [[0.338, 4.73, 5.839], [11.911, 8.026, 3.58], [4.729, 7.815, 3.411], [11.882, 3.347, 9.276], [7.9, 5.28, 6.33], [3.728, 6.898, 11.958], [6.506, 2.84, 5.731], [3.108, 7.895, 1.662], [4.282, 5.666, 4.352], [6.766, 3.309, 3.408], [3.364, 11.087, 3.325], [5.187, 2.745, 11.317], [12.31, 0.191, 0.405], [7.165, 10.752, 6.005], [2.252, 11.668, 0.127], [11.879, 3.39, 2.405], [9.71, 4.145, 9.426], [3.801, 9.397, 4.871], [10.008, 6.43, 9.011], [7.892, 7.175, 1.959], [1.955, 0.497, 3.955], [10.743, 10.972, 1.474], [10.759, 2.647, 0.53], [6.867, 9.279, 11.048], [4.403, 12.257, 7.615], [11.247, 10.496, 9.174], [10.889, 3.78, 4.494], [9.329, 11.54, 3.468], [12.305, 1.849, 7.503], [7.896, 10.967, 8.265], [12.297, 5.553, 1.586], [8.123, 4.16, 12.27], [11.664, 1.418, 10.754], [6.812, 8.914, 8.674], [6.641, 8.988, 2.789], [3.156, 2.289, 4.868], [10.388, 6.865, 2.258], [0.889, 8.372, 8.921], [3.27, 10.707, 10.608], [10.459, 2.01, 6.019], [12.248, 5.964, 11.663], [3.044, 2.317, 10.453], [0.956, 5.26, 9.624], [7.837, 1.948, 9.063], [8.14, 7.118, 7.855], [6.564, 5.573, 0.909], [2.697, 2.223, 0.667], [11.036, 7.83, 10.773], [10.6, 12.115, 5.376], [6.472, 5.878, 9.49], [9.989, 10.608, 7.133], [2.655, 0.168, 9.263], [4.57, 5.513, 8.209], [9.336, 8.548, 6.187], [11.808, 6.268, 7.411], [8.606, 1.884, 0.356], [0.049, 10.176, 2.929], [0.418, 11.368, 5.013], [5.593, 11.303, 2.672], [5.045, 10.151, 6.68], [0.276, 0.059, 9.027], [1.394, 6.814, 2.848], [7.348, 1.288, 2.214], [2.055, 6.138, 4.951], [9.195, 10.955, 10.305], [11.544, 8.02, 5.877], [5.575, 4.949, 6.172], [5.528, 11.271, 10.975], [0.922, 1.573, 2.077], [6.271, 0.1, 9.021], [2.086, 10.017, 1.757], [2.779, 4.038, 8.8], [2.44, 8.108, 6.189], [0.709, 9.556, 6.741], [8.693, 4.877, 4.092], [6.598, 12.31, 4.499], [6.044, 7.093, 11.512], [4.295, 3.649, 3.154], [8.492, 2.943, 7.018], [10.342, 4.55, 11.633], [4.459, 4.557, 0.32], [8.293, 9.545, 4.366], [3.912, 7.778, 8.064], [9.292, 0.925, 10.646], [2.88, 8.383, 10.131], [1.788, 3.094, 6.741], [7.029, 3.751, 10.25], [4.967, 1.159, 5.749], [9.793, 9.043, 0.061], [5.115, 0.612, 0.172]]}}, "structure_relaxed_by_dft": {"cubic_cell_side_angstrom": 12.379, "positions_angstrom": {"N": [[11.921, 9.023, 9.765], [8.001, 0.375, 3.515], [3.618, 3.519, 1.483], [3.371, 0.585, 0.554], [0.748, 6.676, 8.561], [5.282, 8.834, 7.811], [8.949, 6.252, 3.023], [8.545, 9.771, 11.369], [9.336, 7.777, 1.112], [5.975, 0.29, 1.662]], "Si": [[0.309, 4.754, 5.861], [11.932, 8.037, 3.566], [4.731, 7.8, 3.414], [11.924, 3.368, 9.296], [7.915, 5.299, 6.354], [3.768, 6.93, 11.954], [6.498, 2.837, 5.734], [3.11, 7.897, 1.668], [4.283, 5.662, 4.37], [6.752, 3.316, 3.411], [3.343, 11.091, 3.308], [5.18, 2.711, 11.333], [12.332, 0.166, 0.381], [7.15, 10.717, 6.009], [2.245, 11.635, 0.141], [11.857, 3.387, 2.436], [9.731, 4.151, 9.357], [3.795, 9.391, 4.856], [10.054, 6.451, 8.998], [7.891, 7.197, 1.945], [1.938, 0.519, 3.921], [10.721, 10.985, 1.457], [10.655, 2.748, 0.57], [6.867, 9.284, 11.035], [4.374, 12.249, 7.6], [11.284, 10.517, 9.134], [10.872, 3.787, 4.518], [9.292, 11.538, 3.477], [12.321, 1.869, 7.488], [7.847, 10.949, 8.266], [12.308, 5.534, 1.596], [8.152, 4.131, 12.319], [11.642, 1.43, 10.75], [6.817, 8.895, 8.662], [6.65, 8.98, 2.818], [3.141, 2.303, 4.837], [10.395, 6.882, 2.242], [0.929, 8.388, 8.938], [3.283, 10.704, 10.616], [10.442, 2.021, 6.047], [12.269, 5.98, 11.669], [3.024, 2.307, 10.482], [1.009, 5.277, 9.646], [7.78, 1.924, 9.068], [8.107, 7.068, 7.942], [6.556, 5.555, 0.925], [2.68, 2.218, 0.661], [11.057, 7.849, 10.754], [10.59, 12.138, 5.375], [6.527, 5.796, 9.502], [10.042, 10.549, 7.075], [2.645, 0.165, 9.275], [4.599, 5.482, 8.237], [9.342, 8.495, 6.199], [11.825, 6.334, 7.412], [8.586, 1.83, 0.364], [0.024, 10.202, 2.948], [0.414, 11.403, 5.024], [5.588, 11.285, 2.701], [5.014, 10.139, 6.676], [0.277, 0.081, 9.003], [1.404, 6.791, 2.856], [7.31, 1.302, 2.226], [2.057, 6.13, 4.978], [9.228, 10.984, 10.244], [11.577, 8.058, 5.864], [5.595, 4.96, 6.187], [5.531, 11.269, 10.997], [0.884, 1.572, 2.041], [6.225, 0.094, 9.034], [2.049, 9.999, 1.764], [2.799, 4.033, 8.813], [2.46, 8.096, 6.196], [0.747, 9.575, 6.744], [8.692, 4.91, 4.094], [6.573, 12.297, 4.526], [6.106, 7.062, 11.496], [4.28, 3.661, 3.134], [8.477, 2.972, 7.063], [10.358, 4.583, 11.544], [4.45, 4.564, 0.293], [8.312, 9.517, 4.39], [3.928, 7.744, 8.071], [9.271, 0.952, 10.639], [2.922, 8.388, 10.129], [1.792, 3.107, 6.725], [7.048, 3.687, 10.312], [4.947, 1.155, 5.728], [9.797, 9.047, 0.022], [5.092, 0.597, 0.192]]}}, "run_times": ["melt and quenches on learned NEPs in LAMMPS, and an anneal on PET-MAD-S 1.6, 6 runs (100 atoms): 4,105 to 5,860 s each on 4 vCPUs (AMD EPYC).", "r²SCAN+rVV10 relaxation in VASP, 6 runs (100 atoms): 435 to 1,562 s each on 16 vCPUs (AMD EPYC, Intel Xeon).", "r²SCAN response to a field in VASP (100 atoms): 1,707 s on 16 vCPUs (AMD EPYC).", "r²SCAN+rVV10 force constants in VASP (100 atoms): 844 s on 16 vCPUs (AMD EPYC).", "r²SCAN+rVV10 elastic constants in VASP, 6 runs (100 atoms): 801 to 1,387 s each on 16 vCPUs (AMD EPYC, Intel Xeon).", "HSE06 levels in VASP, 4 runs (100 atoms): 117 to 210 s each on 16 vCPUs (AMD EPYC, Intel Xeon).", "r²SCAN optical spectrum in VASP, 4 runs (100 atoms): 716 to 925 s each on 16 vCPUs (AMD EPYC).", "r²SCAN response to a field in VASP, with no result, 3 runs: 123 to 6,366 s each on 16 vCPUs (AMD EPYC)."]}